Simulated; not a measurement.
{"formula": "PaFe2B6", "space_group": "Immm", "property": "plasma frequency and Fermi velocity", "method": {"name": "r²SCAN", "program": "The DFT code and BoltzTraP2 26.3.1", "known_error": "In our tests on 28 metals, its plasma frequencies missed the measured ones by 13% in the median and were mostly too high, most of all in the magnets Fe and FeSn, at 1.7 and 2.6 times the measured."}, "notes": ["BoltzTraP2 interpolated the bands from 1066 irreducible k-points. The sums over the Fermi surface are at 300 K, without spin–orbit coupling. The plasma frequency is Drude's, unscreened. All electrons are taken to have one mean free path λ, which isn't calculated. Correlations that make electrons heavier are left out.", "In reality an actinide's 5f bands are much changed by spin–orbit coupling and by correlation, which are left out, so these figures are only a rough guide wherever those bands reach the Fermi level.", "These are the figures of the magnetic order that is given, and can change much with that order.", "The remaining notes are on the crystal's structure and ground state.", "Few compounds of Pa have been made, so a missing competing phase is likelier than usual.", "DFT can miss strong correlation in the 5f bands of protactinium, so the real states at the Fermi level may be quite different.", "r²SCAN can give a metal moments that are too large, or that the real one lacks, and can choose the wrong order."], "structure": {"cell": {"a": 3.066, "b": 6.303, "c": 8.276}, "sites": [["Pa", "2a", 0, 0, 0], ["Fe", "4j", 0.5, 0, 0.3453], ["B", "4h", 0, 0.1442, 0.5], ["B", "8l", 0, 0.2401, 0.3049]], "relaxed_in": "r²SCAN", "starting_structure": "a calculated one, made by putting other elements into a structure from the Materials Project or the Crystallography Open Database and relaxing it with the learned potential PET-OMat"}, "values": {"plasma_frequency_eV": 2.72, "rms_fermi_velocity_1e5_m_per_s": 2.78, "resistivity_times_mean_free_path_1e-16_ohm_m2": 20.0, "lowest_plasma_frequency_eV": 2.66, "highest_plasma_frequency_eV": 2.75, "resistivity_times_mean_free_path_along_best_axis_1e-16_ohm_m2": 19.2, "resistivity_times_mean_free_path_along_worst_axis_1e-16_ohm_m2": 20.5, "spin_polarisation_of_current_percent": -19}, "ground_state": {"method": "r²SCAN", "program": "dft", "energy_above_hull_meV_per_atom": 0, "magnetic_order": "ferromagnetic"}, "notes_on_the_results": {"notes": ["The plasma frequency is 2.75 eV along b, 2.75 along a and 2.66 along c, with a root mean square of 2.72.", "The resistivity times λ is 19.2 × 10⁻¹⁶ Ω m² along a, 20.3 along b and 20.5 along c, with a harmonic mean of 20.0.", "The mean plasma frequency is 1.74 eV for the majority spin and 2.10 eV for the minority spin, which add in squares. In these sums the two spins have 0.15 and 0.17 states per eV and atom, with root-mean-square velocities of 2.58 and 2.94 × 10⁵ m/s. With one relaxation time, the current's spin polarisation is 19%, in favour of the minority spin."]}, "run_times": {"this_property": ["r²SCAN single point with band energies, 6 runs (9 atoms, 1,152 k-points, spin-polarised): from 11 s (bands at 533 k-points) to 22 s (bands at 320 k-points) on 16 vCPUs, summing to 1.8 min.", "BoltzTraP2, band interpolation and Boltzmann transport, 3 runs (9 atoms, 9 bands): from 8 s (184 irreducible k-points) to 10 s (1,066 irreducible k-points) on 4 vCPUs (AMD EPYC), summing to 26 s.", "Together these used 31 vCPU-minutes."]}}